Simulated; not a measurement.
{"formula": "Fr2NaSb", "space_group": "P6_3/mmc", "property": "refractive index and optical absorption", "method": {"name": "r²SCAN+rVV10 by independent particles, moved to HSE06's gap, without excitons, local fields, phonons or spin–orbit coupling", "program": "dft", "known_error": "In our tests on 54 crystals with direct gaps over 1.2 eV, it missed the refractive index measured below the gap by 3% on average, while Abbe numbers were about a quarter too high, and absorption near the edge was often only half the measured."}, "notes": ["If p, d or f levels of Sb form a band edge, spin–orbit coupling mixes them, which can brighten a weak or forbidden transition, though not one that parity forbids, and can shrink the spread between polarisations.", "The remaining notes are on the crystal's structure and ground state.", "Nearly all the compounds of Fr from which the hull is built are copies of like elements' compounds, so a missing competing phase is likelier than usual."], "caution": "Some of these results are doubtful; see the notes after them.", "structure": {"cell": {"a": 5.767, "c": 13.078}, "sites": [["Fr", "4f", "1/3", "2/3", 0.5891], ["Na", "2b", 0, 0, 0.25], ["Sb", "2c", "1/3", "2/3", 0.25]], "relaxed_in": "r²SCAN+rVV10", "starting_structure": "a guess, made by putting other elements into another crystal's structure, with its cell estimated from like compounds, by learned potentials and a fit to DFT's volumes"}, "values": {"refractive_index_at_long_wavelengths": 2.75, "electronic_permittivity": 7.54, "refractive_index_at_589_nm": 2.94, "refractive_index_at_589_nm_by_polarisation": {"across c": 2.71, "along c": 3.44}, "birefringence_at_long_wavelengths": 0.109, "birefringence_at_589_nm": 0.729, "abbe_number": null, "onset_of_direct_absorption_at_1_per_μm_eV": 0.98, "onset_above_band_gap_eV": 0.29, "onset_of_direct_absorption_at_10_per_μm_eV": 1.8, "direct_absorption_at_589_nm_per_μm": 33, "efficiency_of_an_ideal_solar_cell_0.5_μm_thick_by_direct_absorption_percent": 18.2}, "ground_state": {"method": "r²SCAN+rVV10", "program": "dft", "energy_above_hull_meV_per_atom": 0, "magnetic_order": "none"}, "notes_on_the_results": {"notes": ["Every transition is moved up by 0.19 eV, which makes the least direct gap 0.73 eV, as in HSE06. The band gap in HSE06 is 0.68 eV, and without phonons nothing is absorbed between the two.", "The transition across r²SCAN+rVV10's least direct gap, at Γ, is forbidden or nearly so: its Kane energy 2|p|²/m is under 0.01 eV. The first transition at that point whose mean Kane energy is 1 eV or more lies 0.21 eV higher.", "Some polarisation reaches 1 per μm at 0.96 eV, and at 1.11 eV all of them do, a spread of 0.16 eV. By axis, it is first reached at 0.96 eV across c and 1.11 eV along c.", "Up to 8 eV, the mean ε₂, smoothed by 0.1 eV, has peaks of 9.9 at 2.0 eV, 9.5 at 3.0 eV, 8.2 at 3.8 eV and 2.0 at 6.8 eV.", "Light of 589 nm lies above the direct gap, so the index there is the real part of a complex one, which we haven't tested and which can change fast with the wavelength. The mean index doesn't rise from 656 nm to 486, where it is 3.93 and 2.35, so it has no Abbe number.", "Sunlight (AM1.5G) offers 61.0 mA/cm² above the band gap of 0.68 eV, of which a film 500 nm thick on a mirror, with no reflection at its front, absorbs 49.0. With only the radiative loss of a perfect absorber with that gap, a film's efficiency would be 18.2%.", "Spin–orbit coupling, which is left out, narrows the least direct gap by 0.20 eV, and may move the onsets by as much.", "The onsets share the error of HSE06's gap. In our tests on 27 semiconductors to which it gave under 1 eV, HSE06 missed the measured gap by 0.2 eV on average.", "The remaining notes are on the crystal's structure and ground state.", "In r²SCAN+rVV10, a gap as narrow as this crystal's is often half the real one, or less."]}, "run_times": {"this_property": ["HSE06 single point with band energies (8 atoms, 50 k-points, bands at 5 k-points): 36 s on 32 vCPUs (Intel Xeon).", "r²SCAN+rVV10 single point with independent-particle optics, 2 runs (8 atoms, 108 k-points): 45 s (1 k-point for the optics, 16 empty bands) and 10 min (62 empty bands, k·p interpolation between the k-points) on 4 vCPUs (Intel Xeon).", "Together these used 63 vCPU-minutes."]}}